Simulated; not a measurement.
{"formula": "BaCuSe2", "space_group": "P4/nmm", "property": "plasma frequency and Fermi velocity", "method": {"name": "r²SCAN+rVV10", "program": "The DFT code and BoltzTraP2 26.3.1", "known_error": "In our tests on 28 metals, its plasma frequencies missed the measured ones by 13% in the median and were mostly too high, most of all in the magnets Fe and FeSn, at 1.7 and 2.6 times the measured."}, "notes": ["BoltzTraP2 interpolated the bands from 256 irreducible k-points. The sums over the Fermi surface are at 300 K, without spin–orbit coupling. The plasma frequency is Drude's, unscreened. All electrons are taken to have one mean free path λ, which isn't calculated. Correlations that make electrons heavier are left out."], "structure": {"origin_choice": 2, "cell": {"a": 4.616, "c": 9.422}, "sites": [["Ba", "2c", 0.25, 0.25, 0.2998], ["Cu", "2c", 0.25, 0.25, 0.8977], ["Se", "2a", 0.75, 0.25, 0], ["Se", "2c", 0.25, 0.25, 0.6437]], "relaxed_in": "r²SCAN+rVV10", "starting_structure": "a calculated one, made by putting other elements into a structure from the Materials Project or the Crystallography Open Database and relaxing it with the learned potential PET-OMat"}, "values": {"plasma_frequency_eV": 3.47, "rms_fermi_velocity_1e5_m_per_s": 5.98, "resistivity_times_mean_free_path_1e-16_ohm_m2": 26.6, "lowest_plasma_frequency_eV": 1.21, "highest_plasma_frequency_eV": 4.17, "resistivity_times_mean_free_path_along_best_axis_1e-16_ohm_m2": 19.2, "resistivity_times_mean_free_path_along_worst_axis_1e-16_ohm_m2": 112}, "ground_state": {"method": "r²SCAN+rVV10", "program": "dft", "energy_above_hull_meV_per_atom": 0, "magnetic_order": "none"}, "notes_on_the_results": {"notes": ["The plasma frequency is 4.17 eV in the ab plane and 1.21 along c, with a root mean square of 3.47. On their own k-mesh, these sums have 0.32 states per eV and atom at the Fermi level.", "The resistivity times λ is 19.2 × 10⁻¹⁶ Ω m² in the ab plane and 112 along c, with a harmonic mean of 26.6."]}, "run_times": {"this_property": ["r²SCAN+rVV10 single point with band energies (8 atoms, 216 k-points, bands at 50 k-points): 29 s on 4 vCPUs (AMD EPYC).", "r²SCAN+rVV10 single point with band energies, 4 runs (8 atoms, 216 k-points): from 13 s (bands at 108 k-points) to 25 s (bands at 320 k-points) on 16 vCPUs (AMD EPYC), summing to 88 s.", "BoltzTraP2, band interpolation and Boltzmann transport, 3 runs (8 atoms, 6 bands): from 3 s (50 irreducible k-points) to 4 s (256 irreducible k-points) on 4 vCPUs (AMD EPYC), summing to 11 s.", "Together these used 26 vCPU-minutes."]}}